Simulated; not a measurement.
{"formula": "Na2AgHgF8", "space_group": "P-1", "property": "magnetic ground state among collinear orders", "method": {"name": "r²SCAN", "program": "dft", "known_error": "On insulators without a U in our tests, it told rightly whether a magnet has a net moment or is an antiferromagnet in 124 of 135, missed measured ordered moments by 0.4 μB on average, and gave an order to 9 of 22 that really have none. Its competing phases and elements may have used any of our builds. Put on one zero, their energies agreed within 0.13 meV per atom in nine of ten, but about one magnetic run in fifty ended in another state."}, "notes": ["The moments are spins alone, and a site's is that within a sphere whose radius is about 0.4 of its atom's shortest bond.", "A label such as F1 counts that element's sites, in the structure's order.", "The values with spin–orbit coupling rest on a further run, with no atom moved and the spins started along c. All the others leave it out."], "caution": "Some of these results are doubtful; see the notes after them.", "values": {"magnetic_order": "ferromagnetic", "kind_of_order_is_decided_in_this_method": false, "net_moment_μB_per_formula_unit": 1.0, "magnetisation_T": 0.071, "site_moments_μB": {"Hg": 0.33, "F1": 0.17, "F4": 0.17}, "with_spin_orbit": {"sizes_of_spin_moments_μB": {"Hg": 0.33, "F": {"from": 0.0, "to": 0.16}}, "net_spin_moment_μB_per_formula_unit": 0.98}, "without_it_on_the_same_k_points": {"sizes_of_spin_moments_μB": {"Hg": 0.33, "F": {"from": 0.0, "to": 0.17}}, "net_spin_moment_μB_per_formula_unit": 1.0}, "list_of_orders": [{"order": "spins opposed in none of the Hg–Hg pairs at 3.95 Å, none at 5.37 Å and all at 7.91 Å", "energy_meV_per_magnetic_atom": 0.0}, {"order": "parallel spins", "energy_meV_per_magnetic_atom": 0}, {"order": "spins opposed in none of the Hg–Hg pairs at 3.95 Å, all at 5.37 Å and all at 7.91 Å", "energy_meV_per_magnetic_atom": 0.3}, {"order": "spins opposed in none of the Hg–Hg pairs at 3.95 Å, all at 5.37 Å and none at 7.91 Å", "energy_meV_per_magnetic_atom": 0.3}, {"order": "spins opposed in all of the Hg–Hg pairs at 3.95 Å, all at 5.37 Å and all at 7.91 Å", "energy_meV_per_magnetic_atom": 1.1}]}, "structure": {"cell": {"a": 3.948, "b": 5.366, "c": 7.906, "alpha": 82.2, "beta": 88.35, "gamma": 82.29}, "sites": [["Na", "2i", 0.4972, 0.4966, 0.7517], ["Ag", "1a", 0, 0, 0], ["Hg", "1b", 0, 0, 0.5], ["F", "2i", 0.0552, 0.2587, 0.2869], ["F", "2i", 0.0687, 0.2173, 0.79], ["F", "2i", 0.4067, 0.7653, 0.971], ["F", "2i", 0.4419, 0.7597, 0.4667]], "relaxed_in": "r²SCAN", "starting_structure": "a calculated one from the Alexandria database"}, "ground_state": {"method": "r²SCAN", "program": "dft", "energy_above_hull_meV_per_atom": 17}, "notes_on_the_results": {"notes": ["By their coarse meshes of k-points, the list's energies can be several meV off.", "The magnetic order is undecided, since the lowest states are too close to rank with confidence. One of them has opposed spins and no net moment, and the values are for another.", "This is the lowest state found from nine collinear starts. The list's distances and energies, per Hg, are from rougher runs with fewer k-points, on the structure relaxed from parallel spins. With the full k-points, and relaxed only where that promised a gain, the best other state lies within 0.1 meV per Hg of it. In the rougher runs, an opposed order at +0.3 meV per Hg has a gap in r²SCAN that is 0.06 eV wider than parallel spins'. The list leaves out further states, from +1.1 up.", "At its size, the gap in r²SCAN is typically 20 to 40% too narrow, by our tests, and can be under half the real one."]}}